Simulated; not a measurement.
{"formula": "La2Pt6Sb", "space_group": "C2/m", "property": "plasma frequency and Fermi velocity", "method": {"name": "r²SCAN", "program": "The DFT code and BoltzTraP2 26.3.1", "known_error": "In our tests on 28 metals, its plasma frequencies missed the measured ones by 13% in the median and were mostly too high, most of all in the magnets Fe and FeSn, at 1.7 and 2.6 times the measured."}, "notes": ["BoltzTraP2 interpolated the bands from 826 irreducible k-points. The sums over the Fermi surface are at 300 K, without spin–orbit coupling. The plasma frequency is Drude's, unscreened. All electrons are taken to have one mean free path λ, which isn't calculated. Correlations that make electrons heavier are left out."], "structure": {"cell": {"a": 10.009, "b": 5.752, "c": 6.465, "beta": 103.58}, "sites": [["La", "4i", 0.363, 0, 0.1638], ["Pt", "4i", 0.12, 0, 0.6794], ["Pt", "8j", 0.1426, 0.2586, 0.3184], ["Sb", "2a", 0, 0, 0]], "relaxed_in": "r²SCAN", "starting_structure": "a calculated one from the Alexandria database"}, "values": {"plasma_frequency_eV": 3.15, "rms_fermi_velocity_1e5_m_per_s": 4.47, "resistivity_times_mean_free_path_1e-16_ohm_m2": 23.7, "lowest_plasma_frequency_eV": 2.86, "highest_plasma_frequency_eV": 3.66, "resistivity_times_mean_free_path_along_best_axis_1e-16_ohm_m2": 18.1, "resistivity_times_mean_free_path_along_worst_axis_1e-16_ohm_m2": 29.6}, "ground_state": {"method": "r²SCAN", "program": "dft", "energy_above_hull_meV_per_atom": 48, "magnetic_order": "none"}, "notes_on_the_results": {"notes": ["The plasma frequency is 3.66 eV at 13° from the normal to the bc plane and 2.86 across that direction, with a root mean square of 3.15. On their own k-mesh, these sums have 0.38 states per eV and atom at the Fermi level.", "The resistivity times λ is 18.1 × 10⁻¹⁶ Ω m² at 20° from the normal to the bc plane, 26.8 at 20° from c and 29.6 along b, with a harmonic mean of 23.7."]}, "run_times": {"this_property": ["r²SCAN single point with band energies, 5 runs (9 atoms, 245 k-points): from 12 s (bands at 114 k-points) to 27 s (bands at 320 k-points) on 16 vCPUs (AMD EPYC), summing to 1.7 min.", "BoltzTraP2, band interpolation and Boltzmann transport, 3 runs (9 atoms, 6 bands): from 3 s (114 irreducible k-points) to 5 s (826 irreducible k-points) on 4 vCPUs (AMD EPYC), summing to 11 s.", "Together these used 28 vCPU-minutes."]}}